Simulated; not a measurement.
{"material": "amorphous Sn₇₁Mg₂₂Ga₇ oxide", "nominal_atomic_percent": {"Ga": 2.55, "Mg": 8.01, "O": 63.57, "Sn": 25.87}, "how_its_cells_were_made": "The learned potential PET-MAD-S 1.6 cooled 6 melts of about 99 atoms (starting temperature 3400 to 3700 K) at 75 to 82 K/ps, with its pressure corrected to DFT's, to 45% of their starting temperature, and then to 300 K in a few ps. VASP, in r²SCAN+rVV10 without spin, then relaxed each glass's atoms and volume at 0 K. Springs kept the hot anions from pairing. So fast a quench leaves more disorder than a real glass has, and the composition may really crystallise or unmix.", "cell": "Number 5 of 6. One cell's values scatter about the glass's.", "atoms_in_the_cell": {"Ga": 2, "Mg": 8, "O": 63, "Sn": 26}, "structure": {"method": "A learned potential's quench, last relaxed in r²SCAN+rVV10 by our DFT code.", "cubic_cell_side_angstrom": 10.765, "positions_angstrom": {"Ga": [[9.55, 7.38, 3.32], [5.6, 10.45, 4.78]], "Mg": [[0.64, 7.63, 10.42], [6.86, 9.15, 1.87], [3.18, 5.06, 4.82], [7.31, 9.29, 7.65], [5.83, 6.46, 7.22], [1.74, 0.03, 10.14], [6.56, 1.06, 9.14], [8.74, 4.24, 3.71]], "O": [[5.27, 5.35, 0.51], [8.87, 8.38, 8.85], [9.43, 5.38, 7.41], [8.81, 2.22, 3.09], [10.31, 10.15, 3.68], [7.87, 9.38, 0.2], [3.94, 5.63, 6.89], [5.23, 7.43, 5.41], [3.06, 10.01, 8.89], [2.03, 4.28, 3.26], [2.63, 10.33, 1.18], [10.25, 7.5, 5.16], [5.62, 10.21, 8.4], [4.47, 4.23, 9.21], [7.7, 6.13, 3.82], [2.23, 8.17, 6.26], [7.02, 2.81, 9.99], [6.03, 1.39, 4.55], [0.6, 7.31, 8.39], [5.85, 1.87, 7.33], [7.69, 7.35, 6.7], [8.26, 0.23, 8.44], [2.07, 6.63, 0.77], [6.06, 2.97, 1.87], [9.7, 3.82, 9.79], [6.15, 7.67, 8.92], [10.16, 5.64, 2.8], [0.31, 9.55, 0.31], [6.51, 0.33, 2.01], [3.39, 7.2, 9.21], [0.64, 0.67, 5.79], [6.44, 4.56, 7.39], [8.16, 8.64, 3.34], [8.69, 2.8, 7.31], [10.05, 9.45, 6.83], [0.63, 4.14, 0.9], [2.83, 6.76, 3.85], [3.3, 3.79, 0.74], [10.19, 3.36, 4.84], [8.06, 4.34, 1.76], [1.66, 1.86, 0.01], [1.86, 4.96, 9.12], [3.24, 2.16, 7.88], [0.13, 0.3, 8.99], [9.71, 6.94, 0.3], [0.48, 2.64, 7.79], [4.05, 3.35, 5.38], [5.06, 9.2, 0.63], [4.06, 10.25, 5.83], [6.91, 9.65, 5.72], [7.81, 5.52, 10.02], [4.93, 9.44, 3.38], [0.89, 1.33, 2.7], [0.45, 7.94, 2.56], [1.44, 5.25, 6.14], [4.92, 1.26, 10.57], [6.94, 7.24, 1.35], [2.1, 9.59, 4.0], [7.01, 3.69, 4.64], [8.79, 0.94, 5.61], [9.16, 1.18, 0.41], [3.77, 1.81, 2.66], [4.92, 4.97, 3.35]], "Sn": [[2.0, 2.78, 1.89], [9.98, 0.79, 7.31], [10.68, 4.09, 6.57], [4.55, 3.63, 7.31], [7.99, 4.14, 8.64], [3.37, 5.54, 10.45], [6.41, 5.56, 2.19], [7.13, 7.82, 4.84], [7.31, 2.24, 5.92], [4.52, 0.18, 1.55], [10.25, 1.38, 4.18], [5.16, 3.02, 3.74], [1.42, 6.09, 2.59], [5.16, 3.25, 0.05], [0.59, 9.32, 5.34], [4.6, 8.82, 9.54], [7.76, 7.47, 10.29], [0.88, 3.28, 9.68], [1.01, 9.93, 2.26], [9.56, 5.02, 0.68], [2.22, 6.51, 7.55], [7.73, 1.87, 1.51], [9.39, 10.3, 10.08], [9.69, 7.43, 7.23], [3.59, 8.41, 4.7], [4.03, 0.43, 7.56]]}}, "density": {"method": "The volume that VASP's r²SCAN+rVV10 gave after the learned potential's quench.", "known_error": "It was 4% from the measured density (root mean square) in 45 oxide glasses and dense films.", "g_per_cm3": 5.89}, "thermal_conductivity": {"method": "Calculated by the harmonic theory of Allen and Feldman, in r²SCAN+rVV10 without spin, by our plane-wave PAW DFT code. That relaxed the cell's atoms again at its volume, to 0.003 eV/Å, and found its force constants by perturbation theory, at 500 eV and Γ. They were interpolated to 4×4×4 wavevectors, with the long-ranged forces of the Born charges. A mode's diffusivity sums its couplings to the others by the heat flux, and we gave that sum's delta function a Gaussian's standard deviation of 1.2 meV, which is four spacings of the lower half of the modes. The modes have Bose–Einstein statistics, and the structure is frozen at every temperature. Anharmonicity, the long free paths of sound waves, any electrons' heat and a film's interfaces are left out.", "known_error": "It usually reads low, and it failed its check on films. For about 55 bulk oxide glasses at room temperature, it gave a median 0.8 of the measured value, and 0.65 to 1.1 for eight in ten. About a quarter of those were measured as diffusivities, which we multiplied by our own heat capacities. For 19 oxide and nitride films the median was 0.8 too, but that range was 0.5 to 1.6, and it predicted the changes between one laboratory's films no better than assuming none. In–Zn and In–Ga–Zn oxides read 0.45 to 0.75, and no oxide of Hf or Zr could be checked. Other temperatures are nearly unchecked, and the cold values can be much lower still, as Si₃N₄'s was at 100 K.", "at_300_k_w_per_m_k": 0.818, "along_x_y_and_z_at_300_k_w_per_m_k": [0.802, 0.799, 0.853], "by_temperature_w_per_m_k": {"100 K": 0.419, "150 K": 0.574, "200 K": 0.684, "250 K": 0.763, "300 K": 0.818, "400 K": 0.886, "500 K": 0.924, "600 K": 0.946}}, "dielectric_response": {"method": "Perturbation theory in r²SCAN+rVV10 by our DFT code, on a shifted 2×2×2 mesh, with the ions' part from the harmonic modes at Γ. One soft mode can dominate that part in a cell.", "known_error": "These weren't themselves checked against measurements. In 356 oxide cells both constants were a median 2% above those of a method in VASP, whose static constant erred by about 25% against measured oxides. That one was 1.6 to 1.8 times too high for five of nine films with much La or Zr, and only 0.4 to 0.6 of the four highest measured constants, those of Nb₂O₅, SrTa₂O₆, LaLuO₃ and a bismuth borate.", "electronic_dielectric_constant": 3.93, "static_dielectric_constant": 13.2, "mean_born_charges_e": {"Ga": 2.85, "Mg": 2.16, "O": -2.01, "Sn": 3.99}}, "run_times": ["r²SCAN+rVV10 relaxation, perturbation theory with a field and Allen–Feldman sums in our DFT code (99 atoms): 817 s on 16 vCPUs (AMD EPYC)."]}